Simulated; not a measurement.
{"formula": "CaPdIn2", "space_group": "Cmcm", "property": "dilute substitutional solute", "of": {"solute": "Mn"}, "method": {"name": "r²SCAN supercell, relaxed in a fixed cell and corrected for its strain", "program": "dft", "known_error": "In pure non-magnetic metals, plain r²SCAN missed 22 measured heats of solution by 0.13 eV on average and up to 0.5, 32 changes of volume by 0.6 Å³ and up to 3.8, with transition metals' the worst, and 18 bindings with a vacancy by 0.07 eV and up to 0.2, and all three heats at saturation were 0.3 to 0.7 eV too high; no compound was checked."}, "notes": ["One atom of Mn took the place of one of In or Ca or Pd in a supercell of 48 atoms that repeats every 10.4 Å, and the atoms were relaxed in the fixed cell. Each of three unlike sites was calculated."], "values": {"replaces": "In", "heat_of_solution_from_its_element_eV": 0.26, "chemical_potential_of_the_replaced_atom_for_that_heat_from_its_element_eV": -0.55, "heat_of_solution_at_saturation_eV": 0.27, "change_of_volume_Å3_per_solute_atom": -3.3, "solute_moment_μB": 4.3}, "structure": {"cell": {"a": 4.471, "b": 10.432, "c": 7.799}, "sites": [["Ca", "4c", 0, 0.0659, 0.25], ["Pd", "4c", 0, 0.7836, 0.25], ["In", "8f", 0, 0.3548, 0.0532]], "relaxed_in": "r²SCAN", "starting_structure": "a calculated one from the Materials Project"}, "ground_state": {"method": "r²SCAN", "program": "dft", "energy_above_hull_meV_per_atom": 0, "magnetic_order": "none"}, "notes_on_the_results": {"notes": ["Its heat of solution on In is 0.26 eV, counted from antiferromagnetic δ-Mn (space group Im-3m, lower in r²SCAN than its usual form). That is for the growth of the host that favours the solute most, with a chemical potential, counted from the element at 0 K, of −0.55 eV for In, in equilibrium with solid CaPdIn from the Materials Project. The heat would be 0.67 eV on Ca and 0.77 eV on Pd, in the growth that favours each. So those differences needn't be site preferences. The Mn prefers the site of In to that of Ca by 0.68 eV where the host is grown poorest in In, the site of In to that of Ca by 0.07 eV where it is poorest in Ca, and the site of In to that of Pd by 0.50 eV where it is poorest in Pd. At saturation the heat on In is 0.27 eV, with chemical potentials, counted from the elements at 0 K, of −0.01 eV for Mn and −0.55 eV for In, in equilibrium with solid CaIn₂ from the Materials Project, solid CaPdIn from the Materials Project and solid MnPd from the Materials Project. The higher the heat at saturation, the less dissolves.", "With the Mn on In, relaxing moves the nearest atoms: 3 Pd by 0.01 Å inwards; 4 In by 0.06 Å inwards on average. The Mn ends 0.16 Å off the site, and as nearest neighbours has 3 Pd at 2.70 to 2.74 Å and 4 In at 2.99 to 3.19 Å. By the cell's stress and the host's bulk modulus, each atom of Mn would shrink the crystal by 3.3 Å³, or 15% of a mean atom's volume. The Mn has a moment of 4.27 μB. A real solute's may fluctuate or be screened, which this calculation can't show, and its size and heat depend on it. The cell has a net moment of 4.39 μB, along the solute's.", "On Ca the Mn would change the volume by −9.4 Å³, has a moment of 4.48 μB, and has 3 Pd at 2.81 to 3.05 Å and 10 In at 3.27 to 3.50 Å. On Pd it would change the volume by +4.4 Å³, has a moment of 3.96 μB, and has 6 In at 2.78 to 2.85 Å and 3 Ca at 3.05 to 3.23 Å.", "No site between the atoms was calculated. Each cell was relaxed again after the Mn had been pushed 0.3 Å off its place, so that no symmetry could hold it. That gained no more than 0.02 eV. A lower form may still have been missed. Zero-point motion and the entropy of vibrations are left out."]}, "run_times": {"this_property": ["Choice of a supercell: 2 s on 16 vCPUs (AMD EPYC).", "r²SCAN single point, 9 runs: from 33 s (8 atoms, 864 k-points) to 6.8 min (48 atoms, 144 k-points, spin-polarised) on 16 vCPUs (AMD EPYC), summing to 19 min.", "r²SCAN relaxation in a fixed cell, 12 runs (48 atoms, 16 k-points): from 27 s (3 steps) to 2.1 min (spin-polarised, 5 steps) on 16 vCPUs (AMD EPYC), summing to 15 min.", "Together these used 9.1 vCPU-hours.", "Its runs, timed or not, include those on the perfect crystal, but not any shared ones behind its elements' energies and its competing phases."]}}